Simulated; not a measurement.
{"formula": "Ho2Pt9Ge3", "space_group": "C2/c", "property": "relaxed structure and formation energy", "method": {"name": "r²SCAN", "program": "our DFT code", "known_error": "On compounds of trivalent lanthanides with 4f in the core in our tests, it missed measured volumes by 1.5% and five formation enthalpies by 0.1 eV per atom on average. Its competing phases and elements may have used any of our builds. Put on one zero, their energies agreed within 0.13 meV per atom in nine of ten, but about one magnetic run in fifty ended in another state."}, "notes": ["A learned potential took the relaxation's first steps, and DFT finished it. No distortion of lower symmetry was looked for, except any that an order of spins or orbitals brings, so the crystal may be unstable against one.", "The values with spin–orbit coupling rest on a further run, with no atom moved. All the others leave it out. In our tests on six compounds, our DFT code and VASP differed by 0.01 eV per atom on average in the coupling's effect on the formation energy. The coupling's change in the states at the Fermi level is from a coarse mesh of k-points, which in our tests left it up to 0.06 per eV per atom off.", "The hull is built from a list of measured and predicted phases of these elements, in the same method. Most of those were relaxed by a learned potential and then loosely by DFT, which in a few left the potential's cell as it was.", "The states at the Fermi level are averaged over about 0.1 eV.", "A label such as Pt1 counts that element's sites, in the structure's order.", "The formation energy is relative to hcp Ho (taken without spin, though weak 5d moments would lower that metal by about 20 meV per atom in r²SCAN with 4f frozen), fcc Pt and diamond Ge.", "Our list of phases has no other structure of this formula, so none was compared.", "Ho is calculated as trivalent, with its 4f electrons held in the core, so their moment and levels are left out. Its PAW file is pslibrary's, regenerated with an added f projector that was set by agreement with VASP.", "Holding 4f in the core leaves false steps in formation energy from one lanthanide to the next. The energy above the hull mostly cancels these steps. A frozen 4f shell overstates the lanthanides' contraction.", "Its values with spin–orbit coupling are our DFT code's without it, plus the changes that VASP finds in r²SCAN, since our DFT code can't add it with our PAW files that hold 4f electrons in the core."], "structure": {"cell": {"a": 13.39, "b": 7.766, "c": 10.039, "beta": 116.69}, "sites": [["Ho", "8f", 0.1685, 0.085, 0.2514], ["Pt", "4e", 0, 0.3652, 0.25], ["Pt", "8f", 0.0597, 0.0831, 0.925], ["Pt", "8f", 0.106, 0.3066, 0.7426], ["Pt", "8f", 0.115, 0.4109, 0.0807], ["Pt", "8f", 0.2229, 0.4183, 0.4208], ["Ge", "4c", 0.25, 0.25, 0], ["Ge", "8f", 0.0899, 0.229, 0.4974]], "relaxed_in": "r²SCAN", "before_relaxation": {"source": "a calculated one from the Materials Project", "space_group": "C2/c", "cell": {"a": 13.539, "b": 7.835, "c": 10.119, "beta": 116.82}, "sites": [["Ho", "8f", 0.1692, 0.0852, 0.2509], ["Pt", "4e", 0, 0.3663, 0.25], ["Pt", "8f", 0.0589, 0.0812, 0.9224], ["Pt", "8f", 0.1059, 0.3079, 0.7432], ["Pt", "8f", 0.1132, 0.4108, 0.0776], ["Pt", "8f", 0.2233, 0.4171, 0.4203], ["Ge", "4c", 0.25, 0.25, 0], ["Ge", "8f", 0.0892, 0.2297, 0.4976]]}}, "values": {"formation_energy_eV_per_atom": -0.847, "energy_above_hull_meV_per_atom": 22, "band_gap_eV": 0.0, "states_at_fermi_level_per_eV_per_atom": 0.32, "unenhanced_sommerfeld_coefficient_mJ_per_K2_per_mol_of_atoms": 0.76, "density_g_per_cm3": 16.41, "volume_Å3_per_atom": 16.65, "magnetic_order_without_4f_moments": "none", "formation_energy_with_spin_orbit_eV_per_atom": -0.809, "band_gap_with_spin_orbit_eV": 0.0, "states_at_fermi_level_with_spin_orbit_per_eV_per_atom": 0.34, "dimensions_of_bonding": 3, "is_polar": false, "nearest_neighbours_Å": {"Pt–Ge": 2.45, "Ho–Pt": 2.93}, "neighbours": {"Ho": "11 Pt at 2.93 to 3.14 Å and 6 Ge at 3.29 to 3.43 Å", "Pt1 and Pt3": "2 Ge at 2.45 to 2.47 Å (129 to 133° apart), 6 Pt at 2.72 to 2.93 Å and 2 Ho at 3.11 to 3.14 Å", "Pt2 and Pt5": "3 Ge at 2.51 to 2.70 Å, 6 Pt at 2.72 to 3.14 Å and 3 Ho at 2.93 to 3.05 Å", "Pt4": "3 Ge (1 at 2.61, 1 at 2.86 and 1 at 2.89 Å), 6 Pt at 2.77 to 3.09 Å and 2 Ho at 2.95 and 2.96 Å", "Ge1": "8 Pt at 2.47 to 2.67 Å", "Ge2": "8 Pt at 2.45 to 2.89 Å and 4 Ho at 3.29 to 3.42 Å"}, "lowest_mixture_of_other_formulas": [{"formula": "Ho2Pt6Ge", "space_group": "R-3m", "share_of_atoms": 0.429, "formation_energy_eV_per_atom": -1.079, "structure_is_by_analogy": true}, {"formula": "HoPt5Ge", "space_group": "P4/mmm", "share_of_atoms": 0.333, "formation_energy_eV_per_atom": -0.886, "structure_is_by_analogy": true}, {"formula": "PtGe", "space_group": "Pnma", "share_of_atoms": 0.238, "formation_energy_eV_per_atom": -0.471, "structure_is_from": "the Materials Project"}], "energy_above_that_mixture_meV_per_atom": 22}, "notes_on_the_results": {"notes": ["The relaxed crystal is itself among the listed phases, one from the Materials Project, and the Materials Project or the COD lists a sample in its space group.", "No lower state came from starting with parallel spins."]}, "run_times": {"relaxation_and_ground_state": ["The learned potential PET-OMat, first guess at the structure, which DFT may not use (28 atoms): 8 s on 4 vCPUs (AMD EPYC).", "Our DFT code, r²SCAN single point, 5 runs (28 atoms): from 12 s (24 k-points, spin-polarised) to 57 s (192 k-points) on 16 vCPUs (Intel Xeon), summing to 2.4 min.", "Our DFT code, r²SCAN relaxation (28 atoms, 80 k-points, 6 steps): 34 s on 16 vCPUs (Intel Xeon).", "Our DFT code, r²SCAN single point with band energies (28 atoms, 100 k-points, bands at 168 k-points): 2.1 min on 16 vCPUs (Intel Xeon)."]}}